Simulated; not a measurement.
{"formula": "YCuPb", "space_group": "P6_3mc", "property": "band gap", "method": {"name": "HSE06, without phonons or spin–orbit coupling, but for the values that name the coupling", "program": "dft", "known_error": "In our tests HSE06 closed several narrow gaps, of up to 0.3 eV, and an optical one of 0.75 eV. A zero can also be false where the real crystal has a lower symmetry."}, "notes": ["The remaining notes are on the crystal's structure and ground state.", "A real form can lie above another if it is made at high pressure or temperature. DFT can also misrank two forms, as r²SCAN puts rutile above anatase, and hcp Co above bcc."], "values": {"band_gap_eV": 0.0, "band_gap_with_spin_orbit_eV": 0.0}, "structure": {"cell": {"a": 4.579, "c": 7.4}, "sites": [["Y", "2a", 0, 0, 0], ["Cu", "2b", "1/3", "2/3", 0.1717], ["Pb", "2b", "1/3", "2/3", 0.7702]], "relaxed_in": "r²SCAN", "starting_structure": "a calculated one from the Materials Project"}, "ground_state": {"method": "r²SCAN", "program": "dft", "energy_above_hull_meV_per_atom": 21, "band_gap_eV": 0.0, "band_gap_with_spin_orbit_eV": 0.0, "magnetic_order": "none"}, "notes_on_the_results": {"notes": ["When HSE06 is made self-consistent with spin–orbit coupling, there is still no gap.", "The remaining notes are on the crystal's structure and ground state.", "The crystal lies 21 meV per atom above another structure of this formula, one built by analogy with a form of YAuPb, in space group F-43m."]}, "run_times": {"this_property": ["HSE06 single point with band energies (6 atoms, 144 k-points, bands at 1 k-point): 33 s on 16 vCPUs (AMD EPYC).", "r²SCAN+SOC single point with band energies (6 atoms, 245 k-points, with a search for the band edges over many further k-points): 11 s on 16 vCPUs (AMD EPYC).", "HSE06+SOC single point with band energies (6 atoms, 144 k-points, bands at 3 k-points): 5.3 min on 16 vCPUs (AMD EPYC).", "Together these used 96 vCPU-minutes."]}}